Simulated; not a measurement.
{"formula": "Pb5ZrTi4O15", "space_group": "Cmm2", "property": "point defect", "of": {"defect": "Eu on Pb's site", "site": ["Pb", "4e", 0, 0.2004, -0.0056]}, "method": {"name": "HSE06 supercell at one k-point, with the atoms held where r²SCAN left them after a search in PBEsol, and corrected for its size", "program": "VASP 6.6.1, with our DFT code for the band gap and the permittivities, and pydefect 0.10.1 for the correction", "known_error": "Levels of a 4f shell weren't checked against measurement, but in r²SCAN Eu's lay 1.1 and 2.9 eV nearer the valence band, in two crystals, than an empirical model of spectra puts them."}, "notes": ["Where Eu has a partly filled d or f shell, its levels are less sure, since its structures and spins come from semilocal functionals, and a hybrid too can misplace such a shell. Spin–orbit coupling is left out, though it is strong in the f shell of Eu.", "Each charge's spin was set by Hund's rule. Only the nearest neighbours are listed, so longer bonds may be left out.", "In such a compound of Pb and Ti, HSE06's gap may be too wide as well as too narrow, and the levels' depths err with it.", "The remaining notes are on the crystal's structure and ground state.", "The gap in r²SCAN is typically 20 to 30% too narrow, by our tests."], "structure": {"cell": {"a": 5.526, "b": 27.645, "c": 4.381}, "sites": [["Pb", "2a", 0, 0, 0], ["Pb", "4e", 0, 0.2004, -0.0056], ["Pb", "4e", 0, 0.3974, 0.9962], ["Zr", "2b", 0, 0.5, 0.4433], ["Ti", "4e", 0, 0.1025, 0.4478], ["Ti", "4e", 0, 0.2991, 0.4461], ["O", "2b", 0, 0.5, 0.8924], ["O", "4c", 0.25, 0.25, 0.3507], ["O", "4e", 0, 0.103, 0.8459], ["O", "4e", 0, 0.2997, 0.8443], ["O", "8f", 0.2403, 0.0529, 0.3517], ["O", "8f", 0.2484, 0.3485, 0.3477]], "relaxed_in": "r²SCAN", "starting_structure": "a calculated one from the Materials Project"}, "values": {"host_band_gap_eV": 3.21, "stable_charges": [1, 0], "transition_levels": [{"charges": "+1/0", "above_valence_band_eV": 2.1, "below_conduction_band_eV": 1.11}]}, "ground_state": {"method": "r²SCAN", "program": "our DFT code", "energy_above_hull_meV_per_atom": 10, "magnetic_order": "none"}, "notes_on_the_results": {"notes": ["Charges from +3 to −1 were calculated, in a supercell of 100 atoms whose images lie 10.4 Å apart. There, at one mean-value k-point, away from Γ, VASP relaxed 19 defect structures with PBEsol, and then, with r²SCAN, the best at each charge that the defect held. A relaxation stops, often at its first step in the second functional, once it is predicted to gain under 4 meV more in the first or 8 meV in the second, and that gain is counted. One that runs out of steps may have up to 50 meV left. The size correction (after Kumagai and Oba) uses a static permittivity of 19 to 84 by axis. Of three sites it is on the one that is lowest at a charge of +1, by 0.09 and 0.26 eV in PBEsol. Its other charges were started only there, and on another site its levels may differ.", "VASP then ran HSE06 on two of the defect's structures and on the perfect cell, with the atoms held. Those are the states that were stable in r²SCAN or might become so, with any other spin that lay lowest in PBEsol but that neither of the two could hold, and the hybrid hasn't tested any other charge. The valence-band top is the perfect cell's highest level, moved by r²SCAN's step from its k-point to the true top, and the gap of 3.2 eV is HSE06's by our DFT code. These values leave out spin–orbit coupling, which narrows the ground state's gap by 0.03 eV.", "As the Fermi level rises through the gap, the defect's charge goes from +1 to 0. (+1/0) lies 2.10 eV above the valence-band top and 1.11 eV below the conduction-band bottom. No negative state was found to be stable in the gap.", "Counting from the valence-band top, the study from r²SCAN's energies, in the same gap, has (+1/0) at 1.62 eV.", "At a charge of +1, with six unpaired electrons and 99% of the atoms' spin on one Eu, it has 8 O at 2.41 to 2.62 Å, where Pb had 8 O at 2.48 to 2.84 Å. At a charge of 0, with seven unpaired electrons and 98% of the atoms' spin on one Eu, it has 8 O at 2.50 to 2.66 Å, where Pb had 8 O at 2.48 to 2.84 Å."]}, "run_times": {"this_property": ["Our DFT code, r²SCAN single point (25 atoms, 30 k-points): 22 s on 4 vCPUs (AMD EPYC).", "Our DFT code, HSE06 single point with band energies (25 atoms, 30 k-points, bands at 4 k-points): 4.1 min on 16 vCPUs (AMD EPYC).", "Our DFT code, r²SCAN single point with band energies (25 atoms, 72 k-points, bands at 4 k-points): 44 s on 4 vCPUs (AMD EPYC).", "Our DFT code, r²SCAN DFPT Γ-point phonons, permittivity and Born charges with their ground state (25 atoms, 30 k-points, further k-points of its own for the field's response): 2.4 min on 16 vCPUs (AMD EPYC).", "Our DFT code, r²SCAN DFPT Γ-point phonons with their ground state (25 atoms, 100 k-points): 3.1 min on 16 vCPUs (AMD EPYC).", "pydefect, finite-size charge corrections, 21 runs: 2 to 5 s each on 4 vCPUs, summing to 65 s.", "Its runs, timed or not, include those on the perfect crystal, and the semilocal search for the defect's structures."]}}